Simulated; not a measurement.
{"material": "amorphous SiO₂/largely crystalline HfO₂ with an oxide layer of 75% Ga and 25% Mo", "family": "dipole layers between amorphous silica and largely crystalline hafnia", "design": {"dopant": "Mo", "codopant": "Ga", "share": 75}, "added_cations_1e14_per_cm2": {"Ga": 5.44, "Mo": 1.81}, "method": "Learned potentials made this structure. NEP89 quenched the two films, and PET-MAD relaxed them, and then, with every mass set to 25 u, melted the middle of the stack at 5000 K, held it at 3200 K for 4.5 ps, cooled it to 1400 K in 9 ps and then to 100 K, and relaxed it. r²SCAN at 500 eV (PAW, Γ point, dipole correction) then relaxed it for up to 12 steps, towards 0.12 eV/Å. Atoms tagged 0 stayed where the potentials put them, and those tagged 2 moved as one body. The undoped stacks' and crystalline oxides' values were calculated beforehand in the DFT code, with the same PAW files. A threshold shift is the vacuum step of a blank, which is the same stack with a layer of HfO₂, less this stack's.", "check_against_measurements": "This method missed its check: for six elements, differences between mean shifts were 0.32 V off, where 0.25 was allowed and predicting no change gives 0.44. That supports a large change's direction, and not its size. The other quantities are unchecked. No measured shift was compared for Ga. No measured shift was compared for Mo.", "limits": "There is no silicon channel, gate metal or fixed charge, and the layer was put at the interface by hand. The potentials have no explicit long-range electrostatics. PET-MAD's energies favour large dipoles more than r²SCAN's do, so it probably exaggerates differences between layers. The slab's free faces can set its gap. The melt's height is fixed by an assumed volume for each oxide, which the added thickness mostly repeats.", "note": "This is one small glass. Its step scatters from glass to glass by 0.6 to 1.2 V, depending on the layer, so only the mean of many is a prediction. A state's shares are as the DFT code divides it among the atoms, and another division would give other shares.", "zero_of_the_shifts": "The blank only adds HfO₂ to HfO₂, which should shift nothing, yet its vacuum step lies 0.26 ± 0.05 V from that of the stack with no layer, for an unknown cause. So the zero of these shifts is unsure by about that much, and those from the blank were mostly more negative than the measured ones.", "threshold_shift_of_all_cells_V": {"mean": 0.204, "standard_error": 0.068, "cells": 126, "mean_from_the_stack_with_no_layer": 0.467}, "r2SCAN": {"vacuum_step_hafnia_less_silica_eV": -1.906, "slab_gap_eV": 2.607, "highest_filled_state_shares": {"O": 0.94, "Si": 0.0, "Hf": 0.04, "Ga": 0.01, "Mo": 0.0}, "lowest_empty_state_shares": {"O": 0.38, "Si": 0.0, "Hf": 0.04, "Ga": 0.01, "Mo": 0.56}, "threshold_shift_V": 0.406, "largest_force_left_eV_per_angstrom": 0.047, "dopants": {"Ga": {"effective_coordination_number": 4.26, "oxygen_bond_angstrom": 1.875, "share_of_its_oxygens_on_Si": 0.4, "share_of_its_oxygens_on_Hf": 0.6}, "Mo": {"effective_coordination_number": 4.3, "oxygen_bond_angstrom": 1.807, "share_of_its_oxygens_on_Si": 0.11, "share_of_its_oxygens_on_Hf": 0.56}}, "Si_O_Si_bridges": 41, "oxygens_on_one_Si": 14, "O_O_bonds": 0}, "structure_from_the_learned_potentials": {"cell_angstrom": [10.5, 10.5, 29.0], "elements": "O Si O O O O Si O O O Si O O O Si O O Si O Si O Si O O O Si O Si Si O Si Si O O O O Si O O O O O Si O O O O O Si Si Si Si O O O O O O O O Si O O Si Si Si O O Si O Si O O Hf O Hf Hf Hf Hf O Hf O Hf Hf O O Hf O Hf O Hf O Hf O O Hf O O O Hf O Hf O O O O O O O O O O Hf O O O O O O O O O O O Hf Hf Hf O Hf O O Hf O O O O Hf O Hf O Hf O O O O O Ga O O O Ga Ga Ga Ga O O Mo O O O O Mo O O O Ga O", "tags": "01010000100110100100010101110100001000111101111011010101101111101001001111221122122112121211222211111221222112212122211112221221111212111222212111111111111111111111111", "positions_angstrom": [[2.121, 7.28, 5.1], [6.374, 9.567, 9.53], [10.264, 1.556, 7.835], [6.054, 1.652, 11.904], [2.691, 8.242, 7.589], [8.355, 8.876, 6.654], [4.831, 10.38, 5.983], [0.05, 10.174, 5.874], [8.381, 8.418, 15.144], [6.27, 8.581, 8.222], [0.687, 0.964, 6.611], [2.454, 9.106, 10.958], [1.495, 2.613, 9.743], [10.127, 7.461, 5.471], [1.252, 8.454, 11.818], [0.096, 8.623, 7.886], [5.405, 4.219, 6.249], [5.276, 4.963, 9.986], [1.073, 3.748, 7.439], [0.381, 2.865, 8.594], [3.674, 9.359, 5.405], [9.079, 3.46, 10.732], [3.021, 3.514, 5.576], [7.804, 9.27, 10.238], [0.8, 4.905, 5.116], [4.409, 3.588, 14.849], [7.651, 5.548, 16.449], [5.21, 1.001, 13.09], [0.868, 6.426, 5.683], [3.694, 4.876, 14.188], [1.425, 3.586, 5.864], [3.498, 0.993, 8.206], [4.831, 1.484, 5.509], [4.603, 10.494, 7.576], [6.304, 0.716, 9.409], [6.742, 6.724, 6.492], [9.913, 8.779, 6.424], [4.023, 2.496, 7.808], [3.471, 0.692, 9.789], [2.046, 1.69, 12.085], [7.978, 2.369, 10.401], [8.617, 4.801, 11.45], [6.857, 8.356, 6.736], [3.821, 5.228, 10.552], [1.625, 6.89, 12.188], [9.758, 3.8, 9.291], [6.309, 5.778, 10.955], [1.055, 6.288, 7.302], [6.2, 4.785, 16.518], [7.563, 5.914, 11.966], [1.317, 7.613, 8.192], [8.702, 8.881, 11.532], [0.813, 2.128, 5.461], [10.3, 8.801, 11.203], [2.126, 0.716, 7.354], [4.096, 0.039, 12.407], [4.326, 2.28, 13.769], [6.137, 9.443, 5.74], [5.632, 3.363, 9.961], [1.383, 7.059, 9.681], [3.764, 10.024, 10.89], [10.163, 2.692, 11.65], [5.976, 3.748, 15.291], [5.452, 5.758, 6.863], [6.43, 2.019, 10.375], [3.242, 7.932, 6.071], [4.287, 6.706, 6.256], [5.074, 9.175, 10.434], [4.372, 2.923, 6.265], [5.309, 5.519, 8.469], [1.242, 2.838, 11.341], [7.302, 5.762, 13.555], [4.342, 9.507, 20.055], [6.318, 8.508, 19.811], [2.513, 3.339, 21.879], [4.264, 4.753, 22.365], [1.624, 5.387, 13.817], [9.549, 3.447, 19.749], [4.263, 10.001, 22.379], [6.018, 5.865, 22.085], [4.424, 0.488, 18.561], [9.512, 3.336, 21.883], [0.763, 4.751, 22.365], [2.396, 3.407, 19.782], [1.764, 4.178, 18.075], [2.513, 0.613, 22.083], [9.41, 8.619, 19.782], [4.262, 8.627, 23.85], [0.709, 5.942, 17.886], [7.76, 3.378, 23.838], [3.35, 6.708, 16.24], [10.123, 6.911, 16.494], [9.514, 2.085, 23.467], [2.513, 8.587, 21.895], [4.26, 3.381, 23.836], [0.764, 9.999, 22.379], [2.532, 9.851, 18.24], [8.156, 0.343, 16.06], [0.705, 9.318, 16.017], [0.928, 0.677, 18.313], [2.921, 1.731, 18.869], [7.765, 4.751, 22.368], [0.763, 6.185, 23.896], [2.614, 7.031, 18.094], [4.264, 0.942, 23.895], [6.011, 3.341, 21.881], [6.011, 8.589, 21.895], [8.316, 7.888, 18.116], [8.269, 7.373, 11.931], [0.764, 0.941, 23.897], [0.766, 3.38, 23.836], [9.479, 4.953, 18.418], [2.514, 7.332, 23.474], [4.208, 4.283, 20.187], [7.769, 6.185, 23.899], [9.513, 0.608, 22.088], [6.016, 0.614, 22.085], [5.092, 5.931, 16.363], [7.633, 4.349, 20.201], [1.604, 4.383, 11.809], [0.531, 7.347, 19.396], [9.515, 5.863, 22.081], [9.512, 8.585, 21.894], [4.264, 6.186, 23.894], [7.584, 5.981, 18.71], [7.762, 9.999, 22.381], [6.014, 2.089, 23.466], [8.337, 2.019, 18.46], [2.3, 8.464, 19.634], [0.797, 9.741, 20.235], [1.29, 9.24, 13.268], [2.514, 2.09, 23.464], [5.609, 1.701, 19.5], [2.512, 5.866, 22.08], [5.805, 6.911, 18.862], [6.29, 9.879, 18.17], [8.655, 6.382, 14.886], [7.764, 0.94, 23.9], [9.515, 7.332, 23.474], [0.764, 8.627, 23.85], [6.015, 7.334, 23.476], [0.499, 2.068, 19.695], [7.759, 8.625, 23.852], [1.447, 3.328, 14.448], [2.277, 7.294, 14.57], [7.842, 9.845, 20.288], [2.352, 1.898, 13.812], [0.723, 4.57, 20.315], [7.92, 7.176, 20.348], [5.875, 1.556, 16.947], [9.415, 8.643, 16.743], [2.189, 5.842, 10.728], [1.829, 3.354, 16.345], [5.878, 3.484, 19.83], [6.063, 0.24, 14.203], [1.751, 5.385, 16.026], [2.082, 9.211, 14.957], [6.3, 4.267, 18.059], [0.867, 1.858, 16.82], [8.456, 9.934, 12.727], [3.63, 3.058, 16.158], [7.316, 0.849, 17.557], [10.195, 5.626, 14.03], [3.558, 8.757, 15.972], [9.773, 9.93, 18.104], [7.692, 9.965, 14.342], [2.584, 0.44, 14.859]]}, "structure_after_r2SCAN": {"cell_angstrom": [10.5, 10.5, 29.0], "elements": "O Si O O O O Si O O O Si O O O Si O O Si O Si O Si O O O Si O Si Si O Si Si O O O O Si O O O O O Si O O O O O Si Si Si Si O O O O O O O O Si O O Si Si Si O O Si O Si O O Hf O Hf Hf Hf Hf O Hf O Hf Hf O O Hf O Hf O Hf O Hf O O Hf O O O Hf O Hf O O O O O O O O O O Hf O O O O O O O O O O O Hf Hf Hf O Hf O O Hf O O O O Hf O Hf O Hf O O O O O Ga O O O Ga Ga Ga Ga O O Mo O O O O Mo O O O Ga O", "tags": "01010000100110100100010101110100001000111101111011010101101111101001001111221122122112121211222211111221222112212122211112221221111212111222212111111111111111111111111", "positions_angstrom": [[2.121, 7.28, 5.1], [6.272, 9.519, 9.562], [10.264, 1.556, 7.835], [6.011, 1.701, 11.987], [2.691, 8.242, 7.589], [8.355, 8.876, 6.654], [4.831, 10.38, 5.983], [0.05, 10.174, 5.874], [8.121, 8.235, 15.226], [6.27, 8.581, 8.222], [0.687, 0.964, 6.611], [2.331, 9.072, 11.03], [1.448, 2.593, 9.776], [10.127, 7.461, 5.471], [1.124, 8.358, 11.835], [0.096, 8.623, 7.886], [5.405, 4.219, 6.249], [5.147, 4.908, 9.958], [1.073, 3.748, 7.439], [0.381, 2.865, 8.594], [3.674, 9.359, 5.405], [8.984, 3.423, 10.685], [3.021, 3.514, 5.576], [7.672, 9.24, 10.332], [0.8, 4.905, 5.116], [4.162, 3.434, 14.929], [7.396, 5.36, 16.521], [5.109, 0.974, 13.094], [0.868, 6.426, 5.683], [3.45, 4.772, 14.346], [1.425, 3.586, 5.864], [3.498, 0.993, 8.206], [4.831, 1.484, 5.509], [4.603, 10.494, 7.576], [6.165, 0.666, 9.511], [6.742, 6.724, 6.492], [9.913, 8.779, 6.424], [4.023, 2.496, 7.808], [3.378, 0.645, 9.776], [1.874, 1.566, 12.115], [7.896, 2.327, 10.322], [8.444, 4.74, 11.402], [6.857, 8.356, 6.736], [3.639, 5.093, 10.403], [1.487, 6.786, 12.205], [9.734, 3.788, 9.287], [6.092, 5.721, 11.017], [1.055, 6.288, 7.302], [5.943, 4.604, 16.608], [7.387, 5.823, 11.976], [1.317, 7.613, 8.192], [8.571, 8.781, 11.596], [0.813, 2.128, 5.461], [10.16, 8.683, 11.235], [2.126, 0.716, 7.354], [4.041, 0.017, 12.349], [4.134, 2.173, 13.798], [6.137, 9.443, 5.74], [5.536, 3.32, 9.976], [1.359, 7.051, 9.686], [3.653, 9.965, 10.866], [10.044, 2.658, 11.635], [5.726, 3.591, 15.368], [5.452, 5.758, 6.863], [6.344, 1.997, 10.422], [3.242, 7.932, 6.071], [4.287, 6.706, 6.256], [4.928, 9.075, 10.38], [4.372, 2.923, 6.265], [5.309, 5.519, 8.469], [1.134, 2.754, 11.367], [7.119, 5.631, 13.565], [4.043, 9.27, 20.165], [6.028, 8.264, 19.914], [2.213, 3.066, 21.985], [3.963, 4.48, 22.471], [1.372, 5.216, 13.847], [9.244, 3.2, 19.846], [3.963, 9.727, 22.484], [5.717, 5.592, 22.19], [4.126, 0.24, 18.666], [9.212, 3.062, 21.989], [0.463, 4.478, 22.471], [2.093, 3.16, 19.874], [1.495, 3.939, 18.165], [2.213, 0.34, 22.188], [9.132, 8.385, 19.876], [3.962, 8.353, 23.956], [0.434, 5.709, 17.972], [7.459, 3.105, 23.943], [3.07, 6.467, 16.286], [9.862, 6.706, 16.586], [9.214, 1.811, 23.573], [2.212, 8.314, 22.001], [3.96, 3.108, 23.942], [0.464, 9.726, 22.484], [2.249, 9.593, 18.316], [7.872, 0.154, 16.177], [0.426, 9.156, 16.059], [0.667, 0.453, 18.371], [2.614, 1.466, 18.997], [7.465, 4.478, 22.474], [0.463, 5.912, 24.002], [2.318, 6.796, 18.15], [3.964, 0.669, 24.001], [5.71, 3.068, 21.987], [5.711, 8.315, 22.001], [8.042, 7.669, 18.205], [8.092, 7.278, 11.951], [0.464, 0.668, 24.002], [0.466, 3.106, 23.941], [9.199, 4.708, 18.517], [2.213, 7.059, 23.58], [3.91, 4.032, 20.285], [7.469, 5.912, 24.004], [9.213, 0.335, 22.193], [5.715, 0.34, 22.19], [4.842, 5.759, 16.5], [7.33, 4.106, 20.304], [1.514, 4.289, 11.859], [0.244, 7.104, 19.488], [9.214, 5.59, 22.186], [9.211, 8.311, 21.999], [3.963, 5.913, 24.0], [7.32, 5.76, 18.801], [7.462, 9.725, 22.486], [5.714, 1.816, 23.571], [8.029, 1.785, 18.574], [2.006, 8.217, 19.712], [0.515, 9.494, 20.334], [1.117, 9.085, 13.318], [2.214, 1.816, 23.57], [5.309, 1.472, 19.578], [2.212, 5.592, 22.186], [5.528, 6.658, 18.998], [5.986, 9.637, 18.271], [8.412, 6.203, 14.962], [7.464, 0.667, 24.006], [9.215, 7.058, 23.58], [0.463, 8.353, 23.956], [5.715, 7.061, 23.582], [0.183, 1.825, 19.748], [7.458, 8.352, 23.957], [1.246, 3.133, 14.475], [1.944, 7.093, 14.66], [7.558, 9.601, 20.39], [2.169, 1.693, 13.854], [0.425, 4.307, 20.421], [7.653, 6.937, 20.437], [5.577, 1.332, 17.031], [9.158, 8.436, 16.828], [2.062, 5.767, 10.743], [1.568, 3.157, 16.395], [5.584, 3.256, 19.908], [5.924, 0.162, 14.204], [1.447, 5.149, 16.105], [1.835, 9.019, 15.028], [6.04, 4.052, 18.139], [0.651, 1.628, 16.874], [8.365, 9.777, 12.847], [3.374, 2.857, 16.209], [7.002, 0.622, 17.666], [9.954, 5.466, 14.078], [3.295, 8.511, 16.042], [9.513, 9.696, 18.195], [7.511, 9.822, 14.417], [2.408, 0.233, 14.893]]}, "run_times": ["melt and quench of 2 cells with the learned potential PET-MAD, 64 runs (167 atoms): 2,276 to 6,122 s each on 4 vCPUs (AMD EPYC, Intel Xeon).", "r²SCAN relaxation, 128 runs (167 atoms): 87 to 890 s each on 16 vCPUs (AMD EPYC, Intel Xeon).", "HSE06 single point, 4 runs (167 atoms): 673 to 1,024 s each on 16 vCPUs (AMD EPYC, Intel Xeon)."]}